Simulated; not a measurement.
{"formula": "CaLaAg3", "space_group": "Cmcm", "property": "electric field gradients and quadrupole couplings", "method": {"name": "r²SCAN", "program": "dft", "known_error": "In our tests on 74 crystals, 83 quadrupole couplings of various elements lay typically 10% from the measured ones, and within 25% four times in five, though small ones can be far off."}, "notes": ["The gradients are for atoms at rest. Vzz is the tensor's principal value of largest size. A coupling is the size of eQVzz/h, for the isotope's tabulated quadrupole moment Q (Stone, IAEA, INDC(NDS)-0833, 2021). A site's number counts its element's sites in the structure's order."], "caution": "Some of these results are doubtful; see the notes after them.", "structure": {"cell": {"a": 3.865, "b": 28.192, "c": 4.715}, "sites": [["Ca", "4c", 0, 0.207, 0.25], ["La", "4c", 0, 0.9266, 0.25], ["Ag", "4c", 0, 0.3241, 0.25], ["Ag", "4c", 0, 0.5244, 0.25], ["Ag", "4c", 0, 0.6215, 0.25]], "relaxed_in": "r²SCAN", "starting_structure": "a calculated one from the Alexandria database"}, "values": {"sites": {"Ca": {"Vzz_1e21_V_per_m2": 0.22, "asymmetry": 0.15, "isotope": "43Ca", "quadrupole_coupling_size_MHz": 0.219, "highest_NQR_line_MHz": 0.047}, "La": {"Vzz_1e21_V_per_m2": 3.73, "asymmetry": 0.12, "Vzz_axis": "along a", "isotope": "139La", "quadrupole_coupling_size_MHz": 18.6, "highest_NQR_line_MHz": 3.98}, "Ag1": {"Vzz_1e21_V_per_m2": 6.16, "asymmetry": 0.28}, "Ag2": {"Vzz_1e21_V_per_m2": 10.7, "asymmetry": 0.04}, "Ag3": {"Vzz_1e21_V_per_m2": 9.76, "asymmetry": 0.13}}}, "ground_state": {"method": "r²SCAN", "program": "dft", "energy_above_hull_meV_per_atom": 20, "magnetic_order": "none"}, "notes_on_the_results": {"notes": ["At Ca, Ag1, Ag2 and Ag3, a coarser mesh of k-points may change the gradient by up to a quarter, or by 0.04 × 10²¹ V/m² where it is small."]}, "run_times": {"this_property": ["r²SCAN single point with electric field gradients, 2 runs (10 atoms): 18 s (880 k-points) and 39 s (2,125 k-points) on 16 vCPUs (AMD EPYC)."]}}